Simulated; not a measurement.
{"material": "PdCu₃ on Ge(001)", "family": "metallic compounds on silicon and germanium", "design": {"semiconductor": "Ge", "face": "(001)", "contact": "PdCu3"}, "name": "PdCu₃ on Ge(001)", "semiconductor": "Ge", "semiconductor_face": "(001)", "contact": "PdCu3", "contact_structure": "relaxed from COD 5910109", "contact_space_group": "Pm-3m", "spin": "none, so any magnetic order is left out", "terminating_element": null, "segregated_element": null, "method": "Periodic cells of alternating semiconductor and contact, each with two interfaces and its own orientation of the contact, which takes the strain. The learned potential PET-MAD chose each cell's endings and arrangement. Our DFT code then relaxed all but the semiconductor's middle in r²SCAN (PAW, 480 eV). A barrier joins r²SCAN's Fermi level to the bulk's HSE06 band edges through the electrostatic potential in that middle, with spin–orbit coupling in the valence edge. It and the interface energy are means of the cell's two interfaces. The interface energy is against the bulk semiconductor and the strained contact, whose strain energy is the learned potential's, at the chemical potentials given, which are in the middle of any range that is left free, and against the pure element for any added atoms. That with no reservoir has each cell at the potentials that favour it least, of those that the two crystals allow. A relaxation has settled once its forces are under 0.12 eV/Å and the next step promises under 0.03 eV, or once they are under 0.35 eV/Å and two steps have gained under 0.03 eV.", "check_against_measurements": {"summary": "This method failed its comparison with measurements on such contacts. Against published barriers of 12 compound contacts on Si and Ge, half of them sputtered nitrides and most with one reading, it was 0.30 eV off (root mean square). The difference between two contacts was 0.36 eV off, which is worse than the 0.26 eV of predicting none, and had the right sign in only 7 of 18 pairs that differ by 0.2 eV or more. Three of the nitrides, including the worst miss, had an amorphous layer at the interface, which the calculation lacks, but it fails without them too. SiGe and interface energies are unchecked. So these values are this method's, and aren't known to be a real contact's.", "properties": {}}, "known_limit": "In the comparison with measurements, six of the seven contacts on Ge whose electron barriers were calculated under 0.35 eV measure 0.49 to 0.60 eV. So a low calculated electron barrier on Ge, or a high one for holes, is probably not a real contact's.", "notes": ["every interface is clean and at 0 K; the search lets the outer 3 to 4 Å of each crystal mix, which for a reactive metal can take up most or all of the contact, as that may be only 11 Å thick", "the search is short and can miss the lowest arrangement, and the barriers have no image lowering or band bending", "the k-mesh is shifted to leave out the zone's centre, so states at a band's very edge aren't sampled; a negative barrier means that the Fermi level lies in the band, and its size is rough", "VASP supplied the band edges' small steps from the k-mesh to the true extrema, and the spin–orbit shift"], "caution": "Some of these results are doubtful; see the notes after them.", "electron_barrier_eV": 0.59, "hole_barrier_eV": 0.07, "hse06_band_gap_eV": 0.65, "interface_energy_J_per_m2": 0.5, "interface_energy_with_no_reservoir_J_per_m2": 0.65, "values_are": "means over the cells", "cells_without_a_result": 0, "barrier_standard_error_eV": 0.25, "barrier_standard_error_is": "from the difference between a cell's two interfaces", "chemical_potentials_against_the_elements_eV": {"Ge": 0.0, "Pd": -0.2, "Cu": -0.07}, "cells": [{"contact_face": "(100)", "contact_strains_percent": [-2.3, -2.3], "area_angstrom2": 64.4, "formula": "Cu47Ge61Pd22", "electron_barrier_eV": 0.59, "hole_barrier_eV": 0.07, "interface_energy_J_per_m2": 0.5, "rough_electron_barriers_at_the_semiconductors_upper_and_lower_faces_from_the_field_in_its_middle_eV": [0.33, 0.84], "depth_of_the_deepest_atom_whose_bonding_differs_from_the_bulks_angstrom": 5.6, "k_mesh": [4, 4, 1], "largest_force_eV_per_angstrom": 0.056, "relaxation_settled": true, "thickest_mixed_layer_angstrom": 2.4, "contact_atoms": 69, "contact_atoms_over_3.6_angstrom_from_the_semiconductors": 36, "structure_from_the_learned_potential": {"lattice_angstrom": [[8.027, 0.0, 0.0], [0.0, 8.027, 0.0], [3.165, -1.162, 34.27]], "species": ["Cu", "Cu", "Cu", "Cu", "Cu", "Cu", "Cu", "Cu", "Cu", "Cu", "Ge", "Ge", "Cu", "Cu", "Pd", "Ge", "Pd", "Pd", "Pd", "Pd", "Ge", "Pd", "Ge", "Ge", "Ge", "Ge", "Ge", "Ge", "Ge", "Ge", "Ge", "Ge", "Ge", "Ge", "Ge", "Ge", "Ge", "Ge", "Ge", "Ge", "Ge", "Ge", "Ge", "Ge", "Ge", "Ge", "Ge", "Ge", "Ge", "Ge", "Ge", "Ge", "Ge", "Ge", "Ge", "Ge", "Ge", "Ge", "Ge", "Ge", "Ge", "Ge", "Ge", "Ge", "Ge", "Ge", "Ge", "Ge", "Ge", "Ge", "Ge", "Ge", "Ge", "Pd", "Ge", "Pd", "Ge", "Ge", "Ge", "Ge", "Pd", "Pd", "Pd", "Pd", "Cu", "Cu", "Cu", "Cu", "Cu", "Ge", "Cu", "Cu", "Cu", "Cu", "Cu", "Cu", "Cu", "Cu", "Cu", "Cu", "Pd", "Cu", "Pd", "Cu", "Pd", "Cu", "Pd", "Cu", "Pd", "Cu", "Cu", "Cu", "Cu", "Cu", "Cu", "Cu", "Cu", "Cu", "Cu", "Cu", "Pd", "Cu", "Pd", "Cu", "Pd", "Cu", "Pd", "Cu", "Pd", "Cu"], "cartesian_positions_angstrom": [[6.466, 4.123, -13.968], [0.843, 3.311, -13.961], [2.37, 0.071, -13.946], [5.663, 1.694, -13.966], [3.242, 2.547, -13.955], [4.864, 7.325, -13.926], [4.058, 4.911, -13.903], [-0.002, 0.875, -13.889], [1.627, 5.716, -13.883], [7.229, 6.543, -13.858], [3.916, 0.923, -12.193], [7.36, 2.481, -12.054], [2.512, 4.127, -12.056], [0.698, 7.343, -11.991], [1.634, 1.734, -11.952], [5.638, 5.74, -11.964], [0.028, 4.824, -11.952], [4.994, 3.251, -11.952], [3.272, 6.558, -11.931], [6.242, 0.299, -11.671], [1.624, 5.91, -10.121], [6.893, 6.18, -9.909], [2.614, 1.999, -9.721], [5.202, 2.102, -9.666], [6.063, 4.247, -8.612], [5.935, 7.97, -8.616], [1.976, 7.918, -8.571], [2.051, 4.062, -8.498], [7.972, 0.029, -7.169], [8.028, 3.972, -7.124], [3.972, 7.947, -7.103], [4.077, 4.106, -7.1], [4.018, 6.026, -5.618], [4.017, 2.011, -5.729], [-0.004, 6.023, -5.722], [-0.003, 1.995, -5.679], [6.02, 2.007, -4.257], [6.02, 6.02, -4.257], [2.007, 2.007, -4.257], [2.007, 6.02, -4.257], [6.02, 4.013, -2.838], [6.02, 8.027, -2.838], [2.007, 4.013, -2.838], [2.007, 8.027, -2.838], [0.0, 0.0, -1.419], [0.0, 4.013, -1.419], [4.013, 0.0, -1.419], [4.013, 4.013, -1.419], [0.0, 2.007, 0.0], [0.0, 6.02, 0.0], [4.013, 2.007, 0.0], [4.013, 6.02, 0.0], [2.007, 6.02, 1.419], [2.007, 2.007, 1.419], [6.02, 6.02, 1.419], [6.02, 2.007, 1.419], [2.007, 8.027, 2.838], [2.007, 4.013, 2.838], [6.02, 8.027, 2.838], [6.02, 4.013, 2.838], [4.013, 4.013, 4.257], [4.013, 0.0, 4.257], [8.027, 4.013, 4.257], [8.027, 0.0, 4.257], [4.026, 6.022, 5.608], [3.951, 2.004, 5.774], [8.022, 6.032, 5.786], [8.01, 1.998, 5.592], [6.113, 2.025, 7.113], [2.151, 6.143, 7.16], [5.873, 6.014, 7.214], [1.795, 1.855, 7.227], [1.927, 4.033, 8.444], [3.955, 2.139, 8.575], [6.103, 0.032, 8.598], [8.005, 5.914, 8.769], [7.173, 3.484, 8.906], [3.22, 7.65, 9.008], [4.801, 4.62, 9.105], [0.615, 0.533, 9.126], [3.024, 3.783, 10.718], [4.842, 0.518, 10.732], [1.631, 6.954, 10.838], [8.004, 2.194, 10.878], [5.532, 2.974, 10.895], [2.421, 1.356, 10.94], [6.417, 5.325, 10.971], [4.094, 6.122, 10.938], [7.183, 7.681, 10.971], [0.76, 4.634, 11.031], [4.002, 2.153, 12.729], [4.781, 4.542, 12.768], [6.378, 1.332, 12.765], [3.223, 7.771, 12.773], [5.596, 6.952, 12.779], [0.781, 0.542, 12.791], [7.164, 3.744, 12.817], [7.988, 6.172, 12.829], [2.422, 5.37, 12.823], [1.608, 2.933, 12.834], [1.594, 6.971, 14.677], [3.998, 6.165, 14.683], [6.389, 5.354, 14.681], [0.784, 4.553, 14.706], [3.207, 3.748, 14.678], [5.597, 2.943, 14.676], [7.999, 2.137, 14.675], [2.394, 1.347, 14.678], [4.794, 0.549, 14.664], [7.198, 7.764, 14.686], [3.195, 7.767, 16.56], [2.393, 5.358, 16.558], [8.002, 6.161, 16.563], [7.2, 3.75, 16.562], [4.798, 4.558, 16.57], [3.995, 2.151, 16.569], [1.591, 2.952, 16.56], [0.781, 0.539, 16.561], [6.394, 1.342, 16.565], [5.594, 6.962, 16.567], [1.594, 6.956, 18.448], [3.988, 6.158, 18.458], [6.399, 5.349, 18.466], [0.784, 4.561, 18.44], [3.197, 3.772, 18.462], [5.6, 2.954, 18.444], [8.011, 2.154, 18.442], [2.391, 1.345, 18.423], [4.789, 0.538, 18.456], [7.202, 7.763, 18.435]]}, "structure_relaxed_in_r2scan": {"lattice_angstrom": [[8.027, 0.0, 0.0], [0.0, 8.027, 0.0], [3.141, -1.155, 34.284]], "species": ["Cu", "Cu", "Cu", "Cu", "Cu", "Cu", "Cu", "Cu", "Cu", "Cu", "Ge", "Ge", "Cu", "Cu", "Pd", "Ge", "Pd", "Pd", "Pd", "Pd", "Ge", "Pd", "Ge", "Ge", "Ge", "Ge", "Ge", "Ge", "Ge", "Ge", "Ge", "Ge", "Ge", "Ge", "Ge", "Ge", "Ge", "Ge", "Ge", "Ge", "Ge", "Ge", "Ge", "Ge", "Ge", "Ge", "Ge", "Ge", "Ge", "Ge", "Ge", "Ge", "Ge", "Ge", "Ge", "Ge", "Ge", "Ge", "Ge", "Ge", "Ge", "Ge", "Ge", "Ge", "Ge", "Ge", "Ge", "Ge", "Ge", "Ge", "Ge", "Ge", "Ge", "Pd", "Ge", "Pd", "Ge", "Ge", "Ge", "Ge", "Pd", "Pd", "Pd", "Pd", "Cu", "Cu", "Cu", "Cu", "Cu", "Ge", "Cu", "Cu", "Cu", "Cu", "Cu", "Cu", "Cu", "Cu", "Cu", "Cu", "Pd", "Cu", "Pd", "Cu", "Pd", "Cu", "Pd", "Cu", "Pd", "Cu", "Cu", "Cu", "Cu", "Cu", "Cu", "Cu", "Cu", "Cu", "Cu", "Cu", "Pd", "Cu", "Pd", "Cu", "Pd", "Cu", "Pd", "Cu", "Pd", "Cu"], "cartesian_positions_angstrom": [[6.471, 4.123, -13.968], [0.856, 3.306, -13.975], [2.379, 0.058, -13.956], [5.672, 1.681, -13.977], [3.248, 2.558, -13.984], [4.863, 7.31, -13.927], [4.077, 4.901, -13.897], [0.027, 0.856, -13.92], [1.64, 5.705, -13.887], [7.232, 6.532, -13.864], [3.914, 0.933, -12.241], [7.375, 2.449, -12.117], [2.54, 4.121, -12.018], [0.657, 7.329, -11.956], [1.644, 1.728, -11.973], [5.639, 5.741, -11.948], [0.046, 4.8, -11.956], [5.029, 3.22, -11.919], [3.252, 6.562, -11.922], [6.196, 0.328, -11.561], [1.625, 5.89, -10.079], [6.922, 6.191, -9.926], [2.578, 2.009, -9.71], [5.138, 2.124, -9.594], [6.057, 4.253, -8.616], [5.951, 7.997, -8.635], [1.97, 7.916, -8.566], [2.021, 4.059, -8.471], [7.972, 0.035, -7.157], [8.005, 3.971, -7.106], [3.985, 7.938, -7.126], [4.064, 4.114, -7.107], [4.021, 6.029, -5.622], [4.021, 2.01, -5.747], [-0.01, 6.029, -5.722], [-0.005, 1.991, -5.666], [6.02, 2.007, -4.257], [6.02, 6.02, -4.257], [2.007, 2.007, -4.257], [2.007, 6.02, -4.257], [6.02, 4.013, -2.838], [6.02, 8.027, -2.838], [2.007, 4.013, -2.838], [2.007, 8.027, -2.838], [0.0, 0.0, -1.419], [0.0, 4.013, -1.419], [4.013, 0.0, -1.419], [4.013, 4.013, -1.419], [0.0, 2.007, 0.0], [0.0, 6.02, 0.0], [4.013, 2.007, 0.0], [4.013, 6.02, 0.0], [2.007, 6.02, 1.419], [2.007, 2.007, 1.419], [6.02, 6.02, 1.419], [6.02, 2.007, 1.419], [2.007, 8.027, 2.838], [2.007, 4.013, 2.838], [6.02, 8.027, 2.838], [6.02, 4.013, 2.838], [4.013, 4.013, 4.257], [4.013, 0.0, 4.257], [8.027, 4.013, 4.257], [8.027, 0.0, 4.257], [4.022, 6.021, 5.6], [3.967, 2.01, 5.757], [8.03, 6.038, 5.761], [8.024, 1.999, 5.598], [6.116, 2.01, 7.109], [2.145, 6.142, 7.156], [5.895, 6.028, 7.192], [1.838, 1.854, 7.198], [1.945, 4.027, 8.455], [3.97, 2.171, 8.594], [6.108, 0.033, 8.622], [8.0, 5.876, 8.792], [7.123, 3.491, 8.957], [3.228, 7.682, 8.991], [4.732, 4.633, 9.083], [0.608, 0.52, 9.126], [3.011, 3.792, 10.76], [4.836, 0.532, 10.758], [1.63, 6.955, 10.86], [7.997, 2.175, 10.902], [5.511, 2.999, 10.914], [2.418, 1.347, 10.966], [6.41, 5.302, 10.974], [4.09, 6.134, 10.969], [7.166, 7.66, 10.978], [0.751, 4.634, 11.044], [4.001, 2.153, 12.749], [4.787, 4.539, 12.79], [6.372, 1.325, 12.783], [3.215, 7.779, 12.791], [5.592, 6.946, 12.797], [0.775, 0.537, 12.814], [7.166, 3.733, 12.845], [7.985, 6.169, 12.838], [2.424, 5.378, 12.842], [1.603, 2.926, 12.848], [1.582, 6.963, 14.692], [3.993, 6.163, 14.701], [6.385, 5.359, 14.698], [0.779, 4.547, 14.713], [3.208, 3.749, 14.692], [5.593, 2.937, 14.691], [7.998, 2.133, 14.695], [2.389, 1.342, 14.694], [4.786, 0.539, 14.687], [7.196, 7.766, 14.696], [3.186, 7.759, 16.573], [2.387, 5.352, 16.568], [7.995, 6.155, 16.573], [7.193, 3.75, 16.571], [4.797, 4.558, 16.584], [3.992, 2.152, 16.58], [1.589, 2.953, 16.571], [0.782, 0.535, 16.578], [6.393, 1.337, 16.576], [5.596, 6.958, 16.587], [1.584, 6.945, 18.462], [3.983, 6.159, 18.463], [6.399, 5.344, 18.483], [0.777, 4.559, 18.454], [3.186, 3.774, 18.475], [5.588, 2.955, 18.455], [8.002, 2.158, 18.443], [2.38, 1.338, 18.44], [4.783, 0.539, 18.458], [7.197, 7.761, 18.452]]}}], "notes_on_the_results": {"notes": ["at hole barriers under 0.02 eV the Fermi level is inside r²SCAN's own valence band, whose holes may hold the barrier up", "in its cell the two crystals have mixed, so the interface isn't abrupt: the barrier there is that of the mixed layer found, and not of the contact's own crystal and face, and the interface energy includes the heat of that reaction, as far as this thin cell and short search let it go", "the search could add or remove atoms at the chemical potentials given, as if from a reservoir, and the interface energy includes what that gained; had the two crystals been their only source, with pure elements left over, the same cells would give 0.65 J/m², or less if those elements reacted in turn"]}, "run_times": ["structure search with the learned potential PET-MAD (130 atoms): 1,190 s on 16 vCPUs (AMD EPYC).", "r²SCAN relaxation in our DFT code (130 atoms): 513 s on 16 vCPUs (Intel Xeon).", "r²SCAN single point in our DFT code (130 atoms): 941 s on 16 vCPUs (AMD EPYC)."]}